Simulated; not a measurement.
{"formula": "La2Co3Sn", "space_group": "R-3m", "property": "Mössbauer parameters", "of": {"nucleus": "119Sn"}, "method": {"name": "r²SCAN", "program": "dft", "known_error": "In our tests its isomer shifts missed 27 measured ones by 0.12 mm/s on average, and its splittings were typically a quarter off, and too large for tin(II)."}, "notes": ["The parameters are for atoms at rest. Velocities are for the γ ray of 23.87 keV. The splitting has the sign of eQVzz, for the excited level's tabulated quadrupole moment Q of −132 mb (Stone, IAEA, INDC(NDS)-0833, 2021).", "The hyperfine field rests on the calculated magnetic order, leaves out its orbital and dipolar parts, and isn't given as a value. At Sb in Pd₂MnSb it was 15% too large (Phys. Rev. C 13, OSTI 7362589).", "The isomer shift is against CaSnO₃ or SnO₂, from the density at the nucleus by a straight line that is fitted to the measured shifts of 27 sites. How well it ranks similar crystals hasn't been tested.", "Spin–orbit coupling is left out, which can move the gradients at and beside Sn. In our tests it moved some heavy elements' by next to nothing, and Bi's in Bi₂Se₃ by over half.", "The gradients are those of the magnetic state, whose order, uneven filling of the orbitals or slight distortion can give a site a gradient or an asymmetry that the structure's symmetry forbids.", "The remaining notes are on the crystal's structure and ground state.", "r²SCAN can give a metal moments that are too large, or that the real one lacks, and can choose the wrong order."], "caution": "The crystal's structure or ground state is in some doubt; see the notes after the results.", "values": {"sites": {"Sn": {"isomer_shift_mm_per_s": 1.74, "quadrupole_splitting_mm_per_s": -1.07, "Vzz_1e21_V_per_m2": 12.9, "asymmetry": 0, "Vzz_axis": "along c", "contact_hyperfine_field_T": null}}}, "structure": {"cell": {"a": 5.419, "c": 14.192}, "sites": [["La", "6c", 0, 0, 0.3893], ["Co", "9d", 0.5, 0, 0.5], ["Sn", "3a", 0, 0, 0]], "relaxed_in": "r²SCAN", "starting_structure": "a guess, made by putting other elements into a known structure and scaling its cell"}, "ground_state": {"method": "r²SCAN", "program": "dft", "energy_above_hull_meV_per_atom": 309, "magnetic_order": "ferromagnetic"}, "notes_on_the_results": {"notes": ["At Sn the calculation gives a contact hyperfine field of +25.1 T, counted as positive along the crystal's net spin moment.", "By Löwdin's projections, Sn's valence shell holds 1.35 s and 3.15 p electrons, of which the p orbital along the axis of Vzz holds 1.04 electrons, and the two across it 1.06 each on average. These counts move charge from anions to cations, so they compare only between sites with like neighbours, and to about 0.03 electron. In our tests an imbalance of under 0.2 electron followed the gradient poorly. In a few test crystals an s electron was worth about +3.6 mm/s of shift, and a p electron −0.4.", "The remaining notes are on the crystal's structure and ground state.", "The crystal's relaxation moved far from the starting structure."]}, "run_times": {"this_property": ["r²SCAN single point with electric field gradients, 2 runs (6 atoms, spin-polarised): 36 s (12×12×12 k-mesh) and 46 s (15×15×15 k-mesh) on 16 vCPUs (AMD EPYC).", "r²SCAN single point (6 atoms, 800 k-points, spin-polarised): 75 s on 4 vCPUs (AMD EPYC).", "Together these used 27 vCPU-minutes."]}}